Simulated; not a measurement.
{"formula": "FeCo6Al5", "space_group": "Cmmm", "property": "altermagnetism and spin splitting", "method": {"name": "r²SCAN", "program": "dft", "known_error": "Its classing of a given order agreed with a second analysis for all 137 antiferromagnets in our tests, so it is as sure as the calculated order and structure."}, "notes": ["The remaining notes are on the crystal's structure and ground state.", "r²SCAN puts the magnetic metals Cr, Fe and Co too low in energy beside many of their compounds, so one that has been made can seem unstable, most of all where that element is among its competing phases.", "r²SCAN can give a metal moments that are too large, or that the real one lacks, and can choose the wrong order."], "values": {"is_altermagnet": false, "largest_spin_moment_within_a_sphere_μB": 3.03}, "structure": {"cell": {"a": 4.038, "b": 12.133, "c": 5.589}, "sites": [["Fe", "2a", 0, 0, 0], ["Co", "4l", 0, 0.5, 0.2484], ["Co", "8n", 0, 0.1655, 0.2492], ["Al", "2d", 0, 0, 0.5], ["Al", "4i", 0, 0.3335, 0], ["Al", "4j", 0, 0.3322, 0.5]], "relaxed_in": "r²SCAN", "starting_structure": "a calculated one from the Alexandria database"}, "ground_state": {"method": "r²SCAN", "program": "dft", "energy_above_hull_meV_per_atom": 31, "magnetic_order": "antiferromagnetic"}, "notes_on_the_results": {"notes": ["In the calculated order, spins are parallel out to 2.79 Å, and opposed in all of the Co2–Co2 pairs at 2.80 Å and in all of the Co1–Co1 pairs at 2.81 Å. An element's sites are numbered as they come in the structure. The real crystal's pattern can be another.", "It isn't an altermagnet, since a translation takes one spin's atoms to the other's, which makes the two spins' bands the same at every k-point. None of the orders that were searched is one."]}}